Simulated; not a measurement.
{"formula": "Nb5Pt4Cu", "space_group": "P4/mmm", "property": "Bader charges", "method": {"name": "r²SCAN, with Bader's analysis of the density", "program": "our DFT code", "known_error": "In our tests on over 100 crystals, our DFT code's and VASP's mean charges of an element differed by 0.01 e in the median, and by about 0.3 e at most, in perchlorates, where our DFT code's match a calculation with all the electrons."}, "notes": ["Sites are numbered by element in the order of the structure's list, and are given only where an element's atoms differ by 0.05 e or more.", "A Bader charge is not an oxidation state: in a salt it's usually smaller, and in an alloy it also counts how the atoms share the space.", "Our own script averages the atoms' charges, and gives any maximum of the density on a bond between two like atoms of a non-metal or metalloid to those atoms.", "Electrons between the atoms, as in an electride, count as an atom's unless the density has a maximum there.", "The values leave out spin–orbit coupling."], "values": {"mean_charges_e": {"Nb": 1.04, "Pt": -1.12, "Cu": -0.74}, "charges_of_unlike_sites_e": {"Nb1": 1.12, "Nb2": 1.13, "Nb3": 0.91}, "mean_basin_volumes_Å3": {"Nb": 13.6, "Pt": 19.0, "Cu": 14.8}}, "structure": {"cell": {"a": 2.797, "c": 20.323}, "sites": [["Nb", "1a", 0, 0, 0], ["Nb", "2g", 0, 0, 0.2029], ["Nb", "2g", 0, 0, 0.4057], ["Pt", "2h", 0.5, 0.5, 0.1014], ["Pt", "2h", 0.5, 0.5, 0.3034], ["Cu", "1d", 0.5, 0.5, 0.5]], "relaxed_in": "r²SCAN", "starting_structure": "a calculated one from the Alexandria database"}, "ground_state": {"method": "r²SCAN", "program": "our DFT code", "energy_above_hull_meV_per_atom": 44, "magnetic_order": "none"}, "run_times": {"this_property": ["Our DFT code, r²SCAN single point with Bader charges (10 atoms, 676 k-points): 37 s on 4 vCPUs (AMD EPYC)."]}}